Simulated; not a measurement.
{"subject": "A step of wet etching: the Si–O bond of Si(OSiH₃)₃–OH, attacked in water by NH₃, with 3 further water molecules", "context": "The cluster is a free molecule that stands for one site of SiO₂, with no lattice to hold it. The etchant is met in ammonia and the SC-1 clean. Clusters and etchants are crossed systematically, so this needn't be a workable etch, and one step's rate isn't a film's etch rate.", "cluster_smiles": "[SiH3]O[Si:1](O[SiH3])(O[SiH3])[OH:2]", "etchant_smiles": "[NH3:3]", "numbered_atoms": "1 is the centre, 2 leaves it, and 3 or an atom like it attacks. Protons on N, O, S and halogens are free to move, so the names are of the starting forms.", "total_charge": 0, "method": {"search": "A learned potential (OrbMol-v2), with a correction for the solvent that we fitted to DFT, searched at random for the complexes, intermediates and saddles, with protons passing directly or by way of the other molecules. It kept only paths on which the named etchant breaks the named bond, though a water may bind the centre too, and which leave the cluster's other bonds whole. So an attack by another of the molecules, on another bond or on a capping group may be faster. Most of that search ran on a quicker network that we taught to copy the potential, which then refined the lowest. All structures are closed shells, so no path by way of radicals, or of the solid's own electrons and holes, was searched.", "structures_and_vibrations": "B3LYP-D4 in PySCF, in a C-PCM continuum of water with SMD's radii (but at least 2 Å for metals), then converged the lowest candidates, followed each saddle downhill to both its ends by relaxations in short steps, and gave the vibrations, by differences of its forces. Its basis is def2-SVP on H to F, and def2-TZVP on heavier atoms without the main groups' f functions, with diffuse functions on N, chalcogens and halogens. Every structure, vibration and energy here is from DFT or beyond. ", "energies": "Final energies are single points by PySCF, in the def2-TZVPD basis with density fitting, in SMD's continuum of water at 25 °C, with SMD18's radii for Br and I and at least 2 Å for each metal. Elements past Kr have def2's scalar-relativistic core potentials, and there is no other relativity, no spin–orbit coupling and no counterpoise correction. The second continuum is C-PCM, with 1.2 times the van der Waals radii (1.32 Å for H, and at least 2.4 Å for metals) and no surface tensions. The values in a vacuum are on the same structures. There most ions with two or more negative charges don't bind their last electrons, which only the basis holds in. CCSD(T) is a composite estimate of its basis limit in a vacuum, with ωB97M-V's solvation energy added: Hartree–Fock in quadruple zeta, MP2's correlation extrapolated from triple and quadruple zeta (both by PySCF), and Psi4's DLPNO-CCSD(T) less its local MP2 in triple zeta, with its normal cut-offs, but for a tight one on pairs and looser ones on triples. The bases are jun-cc-pV(n+d)Z for H, B to F and Al to Cl, cc-pwCVnZ for the d block, and aug-cc-pwCVnZ less its highest diffuse shell for the heavier p block, with core potentials from Cu on. The d block's outer cores and the heavier p block's d shells are correlated, and other cores are frozen. On 14 small reactions of ours, the local approximation was 0.014 eV (0.6% of their mean size) from canonical CCSD(T) on average, and at most 0.04 eV (3%), and bound every complex a little too weakly.", "charges_and_bond_orders": "Charges, Wiberg's bond orders (both in intrinsic atomic orbitals) and frontier levels are ωB97M-V's in SMD. Atoms are numbered by their lines in that point's own structure, and angles are in degrees.", "free_energies": "A free energy adds to each method's energy the zero-point and thermal terms of a rigid rotor and harmonic oscillator, with Grimme's free-rotor entropy for soft modes, at 1 mol/L. Each state is the lowest arrangement that was found for it, with no symmetry number or entropy of conformers, so values are for one bond. Changes of conformer and of hydrogen bonds, the moves of protons away from an intermediate's centre or within the reactants' and products' complexes, and a metal's uptake of water are all taken to be fast.", "barriers_and_rates": "The barrier is the largest rise in free energy along the path, from the separate reactants, their complex, or any intermediate that is reached before that rise's top. B3LYP-D4, with estimated thermal terms, judges which minima off the path are so reached. But where such a minimum seemed deep enough to raise the barrier, and its way in lay within about 30 kJ/mol of that top, ωB97M-V at 25 °C settles it for all methods. Every method's barrier is along the path that is lowest by ωB97M-V, which needn't be its own lowest. Rates are Eyring's, with no tunnelling or recrossing. The continuum is that of pure water at 25 °C at every temperature, which is a rough stand-in for a hot or concentrated bath, and its own entropy is counted in the energy. Bringing molecules together costs a gas's entropy here, so a barrier from the separate reactants probably grows too fast with temperature, by roughly 15 kJ/mol in 100 K, and these rates give no reliable activation energy."}, "known_errors": "These calculations missed their check against measurements, in every method. On 31 measured rates of molecules in water, ωB97M-V's barriers are 13 kJ/mol (17%) off on average, which is over a hundredfold in rate. It orders 49 of 53 clearly different pairs of molecules' rates rightly, but its differences are about as far off as the measured ones are large. Against 19 etch rates of Si, Ge and their compounds, each taken as one site's barrier, it's 27 kJ/mol (30%) off, and orders only 16 of 21 clear pairs rightly, so it doesn't predict selectivities. Its 22 activation energies are 30 kJ/mol (51%) too low on average. No molecule tested an oxidation, fluoride's attack on Si, or any bond of Si or Ge but Si–O, and nothing tested HfO₂, ZrO₂, a low-k film or any III–V compound but AlN. For Si–O bonds, ωB97M-V's barriers are 13 kJ/mol (19%) too high on average for four methylsiloxanes with H₃O⁺ and OH⁻, but 30 (30%) too low against six etch rates of silica. In our own tests, three new searches in place of the one, with an earlier and less thorough way of following them up, moved 102 barriers by 4 kJ/mol (6%) on average, 13 of them by over 10, and by at most 26. Converging and vibrating the structures again in a triple-zeta basis on every atom moved 21 smaller cases' barriers by 1.2 kJ/mol (1.4%) on average, and by at most 4. The forces leave out the grid's response. Adding it, on a finer grid, moved 34 structures' free energies by 0.3 kJ/mol on average (0.4% of a typical barrier), and by at most 3.", "separate_reactants": {"about": "The zero of every level is the cluster alone at 1 mol/L, and the etchant together with its waters at 1 mol/L, each in the continuum.", "cluster": {"centre": "Si2", "centre's_charge": 1.96, "centre's_neighbours": [{"atoms": "Si2–O1", "group": "OH, which leaves", "length_ang": 1.63, "bond_order": 0.76, "charge": -0.91, "hydrogen_bonds_accepted": 0}, {"atoms": "Si2–O3", "group": "O(Si)", "length_ang": 1.622, "bond_order": 0.72, "charge": -1.02, "hydrogen_bonds_accepted": 0, "angle_from_the_leaving_atom": 111}, {"atoms": "Si2–O5", "group": "O(Si)", "length_ang": 1.616, "bond_order": 0.73, "charge": -1.02, "hydrogen_bonds_accepted": 0, "angle_from_the_leaving_atom": 106}, {"atoms": "Si2–O7", "group": "O(Si)", "length_ang": 1.622, "bond_order": 0.72, "charge": -1.02, "hydrogen_bonds_accepted": 0, "angle_from_the_leaving_atom": 111}], "highest_filled_eV": -11.045, "lowest_empty_eV": 0.694}, "etchant_with_its_waters": {"molecules": "NH₃ + 3 H₂O", "highest_filled_eV": -10.594, "imaginary_modes_counted_as_real_per_cm": ["14i"]}}, "mechanism": "associative: the centre takes a new group, and the bond breaks afterwards", "lowest_path_found": [{"point": "the reactants' complex", "molecules": "Si₄H₉O₄⁻ + NH₄⁺ + 3 H₂O", "free_energy_at_25_C_kJ_per_mol": {"PBE0-D3(BJ)": 15.8, "r²SCAN-D4": 12.8}, "energy_without_thermal_terms_by_ωB97M-V_kJ_per_mol": -53.2, "centre": "Si3", "centre's_charge": 1.87, "centre's_neighbours": [{"atoms": "Si3–O8", "group": "O, which leaves", "length_ang": 1.575, "bond_order": 1.0, "charge": -1.08, "hydrogen_bonds_accepted": 2}, {"atoms": "Si3–O2", "group": "O(Si)", "length_ang": 1.662, "bond_order": 0.65, "charge": -1.01, "hydrogen_bonds_accepted": 1, "angle_from_the_leaving_atom": 113}, {"atoms": "Si3–O4", "group": "O(Si)", "length_ang": 1.645, "bond_order": 0.68, "charge": -1.02, "hydrogen_bonds_accepted": 0, "angle_from_the_leaving_atom": 114}, {"atoms": "Si3–O6", "group": "O(Si)", "length_ang": 1.646, "bond_order": 0.68, "charge": -1.02, "hydrogen_bonds_accepted": 0, "angle_from_the_leaving_atom": 112}]}, {"point": "saddle 1", "what": "Between the two ends of its descents, Si3–N9 forms.", "unstable_mode_per_cm": "144i", "that_mode_mostly_changes": ["Si3–N9"], "free_energy_at_25_C_kJ_per_mol": {"PBE0-D3(BJ)": 62.4, "r²SCAN-D4": 58.6}, "energy_without_thermal_terms_by_ωB97M-V_kJ_per_mol": -14.5, "centre": "Si3", "centre's_charge": 1.89, "centre's_neighbours": [{"atoms": "Si3–O8", "group": "OH, which leaves", "length_ang": 1.63, "bond_order": 0.79, "charge": -0.93, "hydrogen_bonds_accepted": 0}, {"atoms": "Si3–O2", "group": "O(Si)", "length_ang": 1.634, "bond_order": 0.7, "charge": -1.01, "hydrogen_bonds_accepted": 0, "angle_from_the_leaving_atom": 116}, {"atoms": "Si3–O4", "group": "O(Si)", "length_ang": 1.633, "bond_order": 0.7, "charge": -1.01, "hydrogen_bonds_accepted": 0, "angle_from_the_leaving_atom": 119}, {"atoms": "Si3–O6", "group": "O(Si)", "length_ang": 1.689, "bond_order": 0.62, "charge": -1.01, "hydrogen_bonds_accepted": 1, "angle_from_the_leaving_atom": 102}, {"atoms": "Si3–N9", "group": "NH₃", "length_ang": 2.519, "bond_order": 0.18, "charge": -0.81, "hydrogen_bonds_accepted": 0, "angle_from_the_leaving_atom": 78}]}, {"point": "intermediate 1", "what": "an adduct", "molecules": "Si₄H₁₃NO₄ + 3 H₂O", "free_energy_at_25_C_kJ_per_mol": {"PBE0-D3(BJ)": 48.1, "r²SCAN-D4": 44.5}, "energy_without_thermal_terms_by_ωB97M-V_kJ_per_mol": -42.4, "centre": "Si3", "centre's_charge": 1.84, "centre's_neighbours": [{"atoms": "Si3–O8", "group": "OH, which leaves", "length_ang": 1.652, "bond_order": 0.76, "charge": -0.92, "hydrogen_bonds_accepted": 0}, {"atoms": "Si3–O2", "group": "O(Si)", "length_ang": 1.687, "bond_order": 0.64, "charge": -1.0, "hydrogen_bonds_accepted": 1, "angle_from_the_leaving_atom": 120}, {"atoms": "Si3–O4", "group": "O(Si)", "length_ang": 1.67, "bond_order": 0.67, "charge": -1.02, "hydrogen_bonds_accepted": 0, "angle_from_the_leaving_atom": 122}, {"atoms": "Si3–O6", "group": "O(Si)", "length_ang": 1.731, "bond_order": 0.56, "charge": -1.02, "hydrogen_bonds_accepted": 0, "angle_from_the_leaving_atom": 94}, {"atoms": "Si3–N9", "group": "NH₃", "length_ang": 2.005, "bond_order": 0.41, "charge": -0.75, "hydrogen_bonds_accepted": 0, "angle_from_the_leaving_atom": 90}]}, {"point": "saddle 2", "what": "Between the two ends of its descents, H23 moves from N9 to O10 and H27 moves from O10 to O11.", "unstable_mode_per_cm": "714i", "that_mode_mostly_changes": ["O11–H27", "O10–H27"], "free_energy_at_25_C_kJ_per_mol": {"PBE0-D3(BJ)": 123.5, "r²SCAN-D4": 116.1}, "energy_without_thermal_terms_by_ωB97M-V_kJ_per_mol": 53.1, "centre": "Si3", "centre's_charge": 1.82, "centre's_neighbours": [{"atoms": "Si3–O8", "group": "OH, which leaves", "length_ang": 1.707, "bond_order": 0.65, "charge": -0.87, "hydrogen_bonds_accepted": 1}, {"atoms": "Si3–O2", "group": "O(Si)", "length_ang": 1.681, "bond_order": 0.65, "charge": -1.0, "hydrogen_bonds_accepted": 0, "angle_from_the_leaving_atom": 119}, {"atoms": "Si3–O4", "group": "O(Si)", "length_ang": 1.768, "bond_order": 0.54, "charge": -1.02, "hydrogen_bonds_accepted": 0, "angle_from_the_leaving_atom": 91}, {"atoms": "Si3–O6", "group": "O(Si)", "length_ang": 1.781, "bond_order": 0.52, "charge": -1.01, "hydrogen_bonds_accepted": 1, "angle_from_the_leaving_atom": 88}, {"atoms": "Si3–N9", "group": "NH₂", "length_ang": 1.776, "bond_order": 0.68, "charge": -0.96, "hydrogen_bonds_accepted": 1, "angle_from_the_leaving_atom": 118}], "other_changing_bonds": [{"atoms": "N9–H23", "length_ang": 1.567, "bond_order": 0.23}, {"atoms": "O10–H23", "length_ang": 1.061, "bond_order": 0.61}, {"atoms": "O10–H27", "length_ang": 1.197, "bond_order": 0.43}, {"atoms": "O11–H27", "length_ang": 1.227, "bond_order": 0.41}]}, {"point": "intermediate 2", "what": "an adduct", "molecules": "Si₄H₁₂NO₄⁻ + H₃O⁺ + 2 H₂O", "free_energy_at_25_C_kJ_per_mol": {"PBE0-D3(BJ)": 125.5, "r²SCAN-D4": 120.4}, "energy_without_thermal_terms_by_ωB97M-V_kJ_per_mol": 45.2, "centre": "Si3", "centre's_charge": 1.81, "centre's_neighbours": [{"atoms": "Si3–O8", "group": "OH, which leaves", "length_ang": 1.7, "bond_order": 0.66, "charge": -0.87, "hydrogen_bonds_accepted": 1}, {"atoms": "Si3–O2", "group": "O(Si)", "length_ang": 1.681, "bond_order": 0.64, "charge": -1.01, "hydrogen_bonds_accepted": 0, "angle_from_the_leaving_atom": 117}, {"atoms": "Si3–O4", "group": "O(Si)", "length_ang": 1.757, "bond_order": 0.55, "charge": -1.02, "hydrogen_bonds_accepted": 0, "angle_from_the_leaving_atom": 91}, {"atoms": "Si3–O6", "group": "O(Si)", "length_ang": 1.822, "bond_order": 0.47, "charge": -0.97, "hydrogen_bonds_accepted": 1, "angle_from_the_leaving_atom": 87}, {"atoms": "Si3–N9", "group": "NH₂", "length_ang": 1.752, "bond_order": 0.73, "charge": -1.0, "hydrogen_bonds_accepted": 1, "angle_from_the_leaving_atom": 121}]}, {"point": "saddle 3", "what": "Between the two ends of its descents, H27 moves from O11 to O8.", "unstable_mode_per_cm": "417i", "that_mode_mostly_changes": ["O8–H27", "O11–H27"], "free_energy_at_25_C_kJ_per_mol": {"PBE0-D3(BJ)": 127.9, "r²SCAN-D4": 121.1}, "energy_without_thermal_terms_by_ωB97M-V_kJ_per_mol": 55.5, "centre": "Si3", "centre's_charge": 1.82, "centre's_neighbours": [{"atoms": "Si3–O8", "group": "OH, which leaves", "length_ang": 1.747, "bond_order": 0.56, "charge": -0.77, "hydrogen_bonds_accepted": 1}, {"atoms": "Si3–O2", "group": "O(Si)", "length_ang": 1.766, "bond_order": 0.53, "charge": -1.02, "hydrogen_bonds_accepted": 1, "angle_from_the_leaving_atom": 87}, {"atoms": "Si3–O4", "group": "O(Si)", "length_ang": 1.756, "bond_order": 0.55, "charge": -1.03, "hydrogen_bonds_accepted": 0, "angle_from_the_leaving_atom": 87}, {"atoms": "Si3–O6", "group": "O(Si)", "length_ang": 1.679, "bond_order": 0.65, "charge": -1.01, "hydrogen_bonds_accepted": 0, "angle_from_the_leaving_atom": 115}, {"atoms": "Si3–N9", "group": "NH₂", "length_ang": 1.743, "bond_order": 0.75, "charge": -1.0, "hydrogen_bonds_accepted": 1, "angle_from_the_leaving_atom": 121}], "other_changing_bonds": [{"atoms": "O8–H27", "length_ang": 1.24, "bond_order": 0.38}, {"atoms": "O11–H27", "length_ang": 1.174, "bond_order": 0.45}]}, {"point": "intermediate 3", "what": "an adduct", "molecules": "Si₄H₁₃NO₄ + 3 H₂O", "free_energy_at_25_C_kJ_per_mol": {"PBE0-D3(BJ)": 99.4, "r²SCAN-D4": 98.3}, "energy_without_thermal_terms_by_ωB97M-V_kJ_per_mol": 22.3, "centre": "Si3", "centre's_charge": 1.82, "centre's_neighbours": [{"atoms": "Si3–O8", "group": "OH₂, which leaves", "length_ang": 2.012, "bond_order": 0.34, "charge": -0.72, "hydrogen_bonds_accepted": 0}, {"atoms": "Si3–O2", "group": "O(Si)", "length_ang": 1.717, "bond_order": 0.58, "charge": -1.02, "hydrogen_bonds_accepted": 0, "angle_from_the_leaving_atom": 180}, {"atoms": "Si3–O4", "group": "O(Si)", "length_ang": 1.664, "bond_order": 0.68, "charge": -1.02, "hydrogen_bonds_accepted": 0, "angle_from_the_leaving_atom": 85}, {"atoms": "Si3–O6", "group": "O(Si)", "length_ang": 1.661, "bond_order": 0.68, "charge": -1.01, "hydrogen_bonds_accepted": 0, "angle_from_the_leaving_atom": 84}, {"atoms": "Si3–N9", "group": "NH₂", "length_ang": 1.733, "bond_order": 0.77, "charge": -1.0, "hydrogen_bonds_accepted": 1, "angle_from_the_leaving_atom": 84}], "imaginary_modes_counted_as_real_per_cm": ["111i"]}, {"point": "saddle 4", "what": "Between the two ends of its descents, Si3–O8 breaks.", "unstable_mode_per_cm": "84i", "that_mode_mostly_changes": ["Si3–O8"], "free_energy_at_25_C_kJ_per_mol": {"PBE0-D3(BJ)": 101.0, "r²SCAN-D4": 100.1}, "energy_without_thermal_terms_by_ωB97M-V_kJ_per_mol": 24.3, "centre": "Si3", "centre's_charge": 1.84, "centre's_neighbours": [{"atoms": "Si3–O8", "group": "OH₂, which leaves", "length_ang": 2.218, "bond_order": 0.24, "charge": -0.74, "hydrogen_bonds_accepted": 0}, {"atoms": "Si3–O2", "group": "O(Si)", "length_ang": 1.638, "bond_order": 0.69, "charge": -1.0, "hydrogen_bonds_accepted": 0, "angle_from_the_leaving_atom": 85}, {"atoms": "Si3–O4", "group": "O(Si)", "length_ang": 1.65, "bond_order": 0.69, "charge": -1.01, "hydrogen_bonds_accepted": 0, "angle_from_the_leaving_atom": 80}, {"atoms": "Si3–O6", "group": "O(Si)", "length_ang": 1.695, "bond_order": 0.62, "charge": -1.03, "hydrogen_bonds_accepted": 0, "angle_from_the_leaving_atom": 177}, {"atoms": "Si3–N9", "group": "NH₂", "length_ang": 1.724, "bond_order": 0.78, "charge": -1.0, "hydrogen_bonds_accepted": 1, "angle_from_the_leaving_atom": 81}]}, {"point": "the products' complex", "molecules": "Si₄H₁₁NO₃ + 4 H₂O", "free_energy_at_25_C_kJ_per_mol": {"PBE0-D3(BJ)": 68.3, "r²SCAN-D4": 71.3}, "energy_without_thermal_terms_by_ωB97M-V_kJ_per_mol": 3.3, "centre": "Si3", "centre's_charge": 1.9, "centre's_neighbours": [{"atoms": "Si3–O8", "group": "OH₂, which leaves", "length_ang": 3.781, "bond_order": 0, "charge": -0.81, "hydrogen_bonds_accepted": 1}, {"atoms": "Si3–O2", "group": "O(Si)", "length_ang": 1.638, "bond_order": 0.71, "charge": -1.0, "hydrogen_bonds_accepted": 1}, {"atoms": "Si3–O4", "group": "O(Si)", "length_ang": 1.627, "bond_order": 0.72, "charge": -1.01, "hydrogen_bonds_accepted": 0}, {"atoms": "Si3–O6", "group": "O(Si)", "length_ang": 1.621, "bond_order": 0.74, "charge": -1.01, "hydrogen_bonds_accepted": 0}, {"atoms": "Si3–N9", "group": "NH₂", "length_ang": 1.707, "bond_order": 0.8, "charge": -1.03, "hydrogen_bonds_accepted": 1}]}], "barrier": {"at_25_C_kJ_per_mol": {"ωB97M-V": 134.6, "PBE0-D3(BJ)": 127.9, "r²SCAN-D4": 121.1, "LC-ωPBE-D3(BJ)": 132.4, "ωB97M-V in C-PCM": 140.7}, "range_over_the_methods_kJ_per_mol": 19.6, "that_range_as_percent_of_ωB97M-V's_barrier": 15, "by_ωB97M-V_it_runs": "from the separate reactants to saddle 2", "its_parts_by_ωB97M-V_kJ_per_mol": {"energy_in_a_vacuum": 33.5, "the_continuum": 19.6, "zero_point_energy": 9.9, "thermal_enthalpy": -12.5, "minus_T_times_entropy": 84.1}, "the_same_rise_by_the_structures'_B3LYP-D4_kJ_per_mol": 135.0}, "rates": [{"celsius": 25, "barrier_by_ωB97M-V_kJ_per_mol": 134.6, "log10_of_the_rate_per_second_with_1_mol_per_L_of_etchant": {"ωB97M-V": -10.8, "PBE0-D3(BJ)": -9.6, "r²SCAN-D4": -8.4, "LC-ωPBE-D3(BJ)": -10.4, "ωB97M-V in C-PCM": -11.8}, "log10_of_the_dilute_rate_constant_from_the_separate_reactants_by_ωB97M-V_L_per_mol_s": -10.8}, {"celsius": 80, "barrier_by_ωB97M-V_kJ_per_mol": 149.1, "log10_of_the_rate_per_second_with_1_mol_per_L_of_etchant": {"ωB97M-V": -9.2, "PBE0-D3(BJ)": -8.1, "r²SCAN-D4": -7.1, "LC-ωPBE-D3(BJ)": -8.8, "ωB97M-V in C-PCM": -10.1}}], "another_path": {"mechanism": "associative: the centre takes a new group, and the bond breaks afterwards", "points": ["the reactants' complex", "saddle 1", "intermediate 1", {"point": "saddle 5", "what": "Between the two ends of its descents, Si3–O8 breaks, H25 moves from N9 to O12, H26 moves from O10 to O8 and H30 moves from O12 to O10.", "unstable_mode_per_cm": "670i", "that_mode_mostly_changes": ["O12–H30", "O10–H30"], "free_energy_at_25_C_kJ_per_mol": {"ωB97M-V": 134.7, "PBE0-D3(BJ)": 126.0, "r²SCAN-D4": 118.9}, "energy_without_thermal_terms_by_ωB97M-V_kJ_per_mol": 53.5, "centre": "Si3", "centre's_charge": 1.81, "centre's_neighbours": [{"atoms": "Si3–O8", "group": "OH, which leaves", "length_ang": 1.82, "bond_order": 0.49, "charge": -0.85, "hydrogen_bonds_accepted": 1}, {"atoms": "Si3–O2", "group": "O(Si)", "length_ang": 1.704, "bond_order": 0.61, "charge": -1.0, "hydrogen_bonds_accepted": 1, "angle_from_the_leaving_atom": 87}, {"atoms": "Si3–O4", "group": "O(Si)", "length_ang": 1.682, "bond_order": 0.67, "charge": -1.02, "hydrogen_bonds_accepted": 0, "angle_from_the_leaving_atom": 89}, {"atoms": "Si3–O6", "group": "O(Si)", "length_ang": 1.759, "bond_order": 0.55, "charge": -1.03, "hydrogen_bonds_accepted": 0, "angle_from_the_leaving_atom": 177}, {"atoms": "Si3–N9", "group": "NH₂", "length_ang": 1.757, "bond_order": 0.73, "charge": -0.99, "hydrogen_bonds_accepted": 1, "angle_from_the_leaving_atom": 90}], "other_changing_bonds": [{"atoms": "O8–H26", "length_ang": 1.453, "bond_order": 0.24}, {"atoms": "N9–H25", "length_ang": 1.712, "bond_order": 0.15}, {"atoms": "O10–H26", "length_ang": 1.058, "bond_order": 0.6}, {"atoms": "O10–H30", "length_ang": 1.172, "bond_order": 0.46}, {"atoms": "O12–H25", "length_ang": 1.021, "bond_order": 0.69}, {"atoms": "O12–H30", "length_ang": 1.259, "bond_order": 0.38}]}, "the products' complex"], "barrier_at_25_C_kJ_per_mol": {"ωB97M-V": 134.7, "PBE0-D3(BJ)": 126.0, "r²SCAN-D4": 118.9, "LC-ωPBE-D3(BJ)": 131.1, "ωB97M-V in C-PCM": 142.7}}, "net_reaction": {"about": "That bond's reaction with the neutral reagent, between separate molecules in the continuum with no explicit water, each at 1 mol/L but for water, which is pure. Against eight measured equilibria, ωB97M-V's net reactions are 28 kJ/mol (109%) too favourable for the four in which HF replaces a borate's OH, and 6 (47%) off on average for the rest.", "smiles": "N + O[Si](O[SiH3])(O[SiH3])O[SiH3] >> N[Si](O[SiH3])(O[SiH3])O[SiH3] + O", "free_energy_at_25_C_kJ_per_mol": {"ωB97M-V": 44.1, "PBE0-D3(BJ)": 41.9, "r²SCAN-D4": 46.9, "CCSD(T)": 45.5}, "energy_without_thermal_terms_by_ωB97M-V_kJ_per_mol": 34.1}, "other_saddles_or_held_points": {"about": "These are the structures' own B3LYP-D4 energies, with no thermal terms, above the reactants' complex. None is on the paths above.", "list": [{"between": ["intermediate 3", "intermediate 1"], "is_a_saddle": true, "energy_kJ_per_mol": 139.6, "changing_bonds_ang": ["O–H 1.50", "N–H 1.59", "O–H 1.05", "O–H 1.19", "O–H 1.24", "O–H 1.04"]}]}, "starts_in_the_search": 8102, "doubts": ["Some of these results are doubtful; see the notes after them."], "series": ["Si–OH, with OH or OSiH₃ on the centre, in which what changes is the number of OSiH₃ groups on the centre", "Si(OSiH₃)₃–OH with each etchant"], "structures_ang": {"the separate cluster": ["O -2.136 1.673 -0.412", "Si -0.853 0.694 -0.181", "O -0.679 -0.334 -1.424", "Si -0.400 -1.881 -1.924", "O -1.164 -0.119 1.180", "Si -0.639 -0.753 2.608", "O 0.509 1.562 -0.025", "Si 2.131 1.660 -0.311", "H -2.162 2.243 -1.194", "H -0.120 -2.741 -0.749", "H 0.766 -1.879 -2.837", "H -1.598 -2.378 -2.639", "H -0.802 -2.225 2.562", "H 0.788 -0.408 2.813", "H -1.459 -0.191 3.706", "H 2.403 2.894 -1.083", "H 2.575 0.473 -1.080", "H 2.839 1.712 0.989"], "the reactants' complex": ["Si -1.223 2.898 0.276", "O -0.747 1.349 -0.051", "Si 0.675 0.582 -0.442", "O 1.774 1.793 -0.619", "Si 3.016 2.591 0.102", "O 1.108 -0.266 0.901", "Si 0.937 -0.351 2.532", "O 0.547 -0.355 -1.702", "N 0.550 -2.940 -0.983", "O -2.795 -0.659 -0.255", "O -1.782 -0.914 -2.803", "O -1.697 -2.956 0.744", "H -1.238 3.705 -0.968", "H -0.296 3.524 1.251", "H -2.587 2.831 0.847", "H 3.067 2.262 1.548", "H 4.297 2.199 -0.535", "H 2.808 4.048 -0.068", "H 0.329 0.897 3.057", "H 2.272 -0.548 3.144", "H 0.066 -1.501 2.881", "H -0.248 -3.029 -0.312", "H 1.422 -3.201 -0.513", "H 0.602 -1.921 -1.314", "H 0.402 -3.568 -1.779", "H -2.192 0.066 -0.001", "H -2.581 -0.785 -1.213", "H -2.042 -0.199 -3.402", "H -0.886 -0.644 -2.435", "H -1.436 -2.796 1.664", "H -2.120 -2.110 0.446"], "saddle 1": ["Si 0.253 -0.813 -3.056", "O -0.194 -0.943 -1.482", "Si 0.311 -0.570 0.027", "O 1.927 -0.557 0.263", "Si 3.279 -1.426 0.597", "O 0.044 1.097 0.014", "Si 0.907 2.378 0.589", "O -0.657 -1.060 1.243", "N 0.632 -3.068 -0.002", "O -3.403 2.424 1.079", "O -1.943 0.790 2.709", "O -2.264 1.795 -1.340", "H 1.264 -1.848 -3.382", "H 0.830 0.529 -3.323", "H -0.952 -1.015 -3.892", "H 4.382 -0.459 0.805", "H 3.618 -2.321 -0.535", "H 3.094 -2.235 1.825", "H 2.118 2.617 -0.234", "H 0.026 3.567 0.517", "H 1.316 2.151 1.997", "H -1.118 -0.338 1.751", "H 0.930 -3.531 0.859", "H 1.209 -3.444 -0.759", "H -0.321 -3.386 -0.184", "H -4.346 2.202 1.087", "H -3.089 2.202 0.167", "H -2.478 1.401 2.140", "H -1.323 1.365 3.183", "H -1.417 1.505 -0.928", "H -2.636 0.992 -1.734"], "intermediate 1": ["Si 0.246 -2.760 0.734", "O -0.186 -1.372 -0.070", "Si 0.675 0.077 -0.145", "O 1.933 0.171 -1.240", "Si 3.554 -0.060 -1.045", "O 1.719 -0.382 1.157", "Si 2.029 0.161 2.663", "O 0.110 1.414 0.643", "N -0.485 0.507 -1.723", "O -3.920 1.277 -0.638", "O -1.863 3.030 -0.287", "O -2.982 -1.267 -0.222", "H 0.173 -2.603 2.205", "H -0.751 -3.778 0.321", "H 1.595 -3.220 0.335", "H 4.135 0.871 -0.048", "H 3.872 -1.457 -0.663", "H 4.174 0.220 -2.365", "H 0.813 0.170 3.519", "H 3.024 -0.753 3.282", "H 2.602 1.533 2.656", "H -3.600 0.356 -0.469", "H -2.001 -1.313 -0.206", "H -1.485 0.555 -1.511", "H -0.228 1.401 -2.151", "H -2.633 2.424 -0.439", "H -4.632 1.422 0.004", "H -1.690 3.442 -1.146", "H -0.582 1.997 0.244", "H -3.247 -1.854 -0.946", "H -0.370 -0.207 -2.448"], "saddle 2": ["Si -0.523 3.536 0.039", "O -0.792 2.006 -0.502", "Si -0.061 0.548 -0.097", "O 1.037 1.405 0.992", "Si 2.050 1.330 2.251", "O -1.150 -0.294 -1.227", "Si -2.368 0.375 -2.097", "O 1.257 -0.014 -1.024", "N -0.647 -0.474 1.232", "O 0.991 -2.501 1.549", "O 1.569 -2.669 -0.792", "O -0.909 -2.961 -1.630", "H 0.834 4.032 -0.299", "H -0.753 3.675 1.498", "H -1.511 4.396 -0.663", "H 1.393 0.748 3.456", "H 3.247 0.496 1.948", "H 2.516 2.699 2.596", "H -3.010 -0.743 -2.842", "H -1.906 1.365 -3.103", "H -3.417 1.002 -1.252", "H 2.094 0.367 -0.720", "H 0.303 -1.698 1.470", "H -0.658 -0.031 2.150", "H -1.559 -0.901 1.069", "H 0.491 -3.276 1.854", "H 1.320 -2.670 0.410", "H 1.581 -1.688 -0.986", "H 0.696 -2.952 -1.201", "H -1.040 -1.982 -1.507", "H -1.073 -3.127 -2.570"], "intermediate 2": ["Si -0.753 3.423 0.158", "O -0.905 1.854 -0.305", "Si -0.069 0.472 0.160", "O 1.023 1.417 1.160", "Si 1.950 1.517 2.482", "O -1.166 -0.491 -0.931", "Si -2.373 0.113 -1.874", "O 1.219 -0.025 -0.831", "N -0.602 -0.519 1.504", "O 0.425 -3.075 1.275", "O 1.581 -2.126 -2.459", "O -0.481 -2.895 -1.130", "H 0.554 4.006 -0.235", "H -0.951 3.603 1.617", "H -1.824 4.171 -0.550", "H 1.250 0.985 3.686", "H 3.218 0.750 2.326", "H 2.299 2.938 2.742", "H -2.954 -1.058 -2.586", "H -1.888 1.067 -2.903", "H -3.460 0.747 -1.089", "H 2.065 0.336 -0.528", "H 1.394 -3.092 1.295", "H -0.461 -0.155 2.445", "H -1.544 -0.900 1.430", "H 0.166 -2.119 1.455", "H 1.500 -1.276 -1.947", "H 1.403 -1.896 -3.384", "H 0.329 -2.762 -1.738", "H -0.846 -1.909 -1.044", "H -0.099 -3.101 -0.201"], "saddle 3": ["Si 0.221 -0.016 -3.085", "O -0.353 -0.196 -1.563", "Si 0.263 0.479 -0.053", "O 0.953 0.995 1.477", "Si 0.706 1.350 3.038", "O 1.281 1.512 -0.900", "Si 2.405 2.589 -0.371", "O 0.922 -1.106 0.272", "N -1.358 0.895 0.434", "O -2.589 -1.434 1.425", "O 0.205 -3.202 -0.685", "O -2.122 -2.245 -1.178", "H -0.555 -0.944 -3.951", "H 1.657 -0.377 -3.208", "H 0.031 1.359 -3.615", "H 1.872 2.106 3.564", "H 0.541 0.119 3.861", "H -0.514 2.185 3.225", "H 2.954 3.244 -1.586", "H 3.526 1.934 0.346", "H 1.817 3.643 0.493", "H 1.358 -1.196 1.133", "H -3.484 -1.191 1.706", "H -2.039 1.029 -0.311", "H -1.487 1.607 1.150", "H -2.156 -0.573 1.166", "H 0.586 -2.198 -0.212", "H 0.216 -3.898 -0.007", "H -0.777 -2.993 -0.894", "H -1.629 -1.418 -1.409", "H -2.451 -2.060 -0.265"], "intermediate 3": ["Si 1.273 0.464 -3.044", "O 0.331 0.128 -1.766", "Si 0.112 -0.450 -0.164", "O -0.691 0.907 0.370", "Si -0.997 2.358 -0.339", "O -0.876 -1.720 -0.575", "Si -1.540 -2.180 -2.009", "O -0.158 -1.135 1.709", "N 1.795 -0.632 0.204", "O 2.527 1.674 1.659", "O 0.678 0.727 3.449", "O -2.775 -1.632 2.148", "H 2.641 -0.096 -2.860", "H 1.393 1.933 -3.234", "H 0.687 -0.122 -4.276", "H -1.692 3.190 0.673", "H -1.875 2.222 -1.527", "H 0.258 3.044 -0.736", "H -0.499 -2.574 -2.990", "H -2.379 -1.106 -2.593", "H -2.397 -3.357 -1.725", "H 2.243 2.466 1.179", "H 2.303 0.911 1.058", "H 2.068 -1.298 0.924", "H -1.121 -1.310 1.885", "H -3.142 -1.982 1.321", "H 1.377 1.161 2.898", "H 0.136 -0.480 2.405", "H 1.142 0.385 4.228", "H 2.446 -0.687 -0.578", "H -3.268 -0.811 2.304"], "saddle 4": ["Si 0.634 1.162 1.983", "O -0.051 0.156 0.900", "Si -0.440 -0.566 -0.518", "O -1.391 0.351 -1.506", "Si -3.017 0.426 -1.757", "O -1.628 -1.619 0.077", "Si -2.224 -1.919 1.571", "O 1.108 0.751 -1.406", "N 0.627 -1.769 -1.138", "O 0.187 3.341 -1.356", "O 2.714 -2.061 0.734", "O 3.529 0.382 -0.205", "H 1.726 0.459 2.700", "H -0.399 1.577 2.962", "H 1.188 2.371 1.325", "H -3.517 -0.812 -2.403", "H -3.748 0.642 -0.485", "H -3.262 1.576 -2.659", "H -1.167 -2.417 2.490", "H -2.836 -0.707 2.175", "H -3.271 -2.962 1.440", "H 0.815 1.694 -1.380", "H 0.214 -2.691 -1.268", "H 1.925 -2.022 0.127", "H 1.227 -1.536 -1.926", "H -0.781 3.285 -1.401", "H 0.366 3.716 -0.479", "H 2.344 -2.025 1.629", "H 3.332 -0.479 0.242", "H 1.996 0.713 -0.969", "H 3.800 0.986 0.503"], "the products' complex": ["Si -2.154 -2.115 -1.309", "O -1.381 -0.825 -0.597", "Si -0.237 0.260 -1.041", "O 0.122 -0.075 -2.593", "Si 0.520 0.394 -4.118", "O 1.101 0.074 -0.144", "Si 2.535 -0.733 -0.016", "O -1.100 2.118 2.136", "N -0.845 1.825 -0.733", "O 0.758 -1.145 3.173", "O 1.428 1.523 3.174", "O -1.772 -0.559 2.286", "H -2.919 -1.651 -2.488", "H -3.067 -2.675 -0.289", "H -1.159 -3.132 -1.722", "H -0.203 -0.474 -5.076", "H 0.130 1.810 -4.326", "H 1.981 0.246 -4.310", "H 2.286 -2.163 0.280", "H 3.284 -0.615 -1.290", "H 3.306 -0.109 1.081", "H -0.181 2.001 2.471", "H -0.219 2.608 -0.929", "H -1.771 2.041 -1.104", "H -1.016 2.073 1.154", "H -0.182 -1.022 2.881", "H 0.699 -1.532 4.059", "H 1.280 0.545 3.198", "H 2.153 1.650 2.543", "H -1.740 -0.761 1.333", "H -1.635 0.420 2.315"], "saddle 5": ["Si -0.746 1.692 1.748", "O -0.617 0.629 0.492", "Si 0.448 -0.677 0.238", "O 0.743 -1.740 1.507", "Si 0.121 -3.226 1.840", "O -0.883 -1.657 -0.366", "Si -2.500 -1.473 -0.335", "O 1.767 0.401 0.877", "N 1.290 -0.821 -1.297", "O 2.386 2.402 -0.500", "O -1.381 2.072 -1.787", "O 1.193 1.631 -2.460", "H 0.136 2.871 1.564", "H -2.153 2.160 1.769", "H -0.433 1.037 3.040", "H 0.362 -4.194 0.742", "H 0.824 -3.714 3.054", "H -1.332 -3.180 2.139", "H -3.024 -1.114 1.011", "H -2.972 -0.438 -1.294", "H -3.120 -2.767 -0.729", "H 2.533 -0.079 1.223", "H 0.978 -1.577 -1.905", "H 2.309 -0.817 -1.256", "H 1.183 0.658 -2.151", "H 2.165 1.584 0.134", "H 1.977 3.189 -0.103", "H -2.057 1.637 -2.329", "H -1.248 1.473 -1.019", "H 1.811 2.133 -1.485", "H 0.241 1.904 -2.364"]}, "notes_on_the_results": {"doubts": ["For intermediate 3: a further imaginary mode of 111i cm⁻¹ remained, though it was pushed along that mode and relaxed again."]}, "run_times": ["search by a learned potential (OrbMol-v2) plus a model of solvation (31 atoms): 1,027 s on 32 vCPUs (AMD EPYC).", "convergence of saddles, with the descents to their ends, by B3LYP-D4 in C-PCM water, in PySCF, 6 runs (31 atoms): 579 to 1,056 s each on 16 vCPUs (AMD EPYC, Intel Xeon).", "relaxation of the lowest candidates by B3LYP-D4 in C-PCM water, in PySCF, 7 runs (31 atoms): 44 to 595 s each on 16 vCPUs (AMD EPYC, Intel Xeon).", "vibrations by B3LYP-D4 in C-PCM water, in PySCF, 10 runs (31 atoms): 747 to 1,093 s each on 32 vCPUs (AMD EPYC, Intel Xeon).", "def2-TZVPD single points in PySCF, in four functionals in SMD water, and in ωB97M-V also in C-PCM and a vacuum, 11 runs (31 atoms): 595 to 1,139 s each on 8 vCPUs (AMD EPYC, Intel Xeon).", "search by a learned potential (OrbMol-v2) plus a model of solvation, 3 runs (13 to 19 atoms): 152 to 248 s each on 16 vCPUs (AMD EPYC).", "relaxation of the lowest candidates by B3LYP-D4 in C-PCM water, in PySCF, 2 runs (18 to 19 atoms): 210 to 395 s each on 8 vCPUs (AMD EPYC).", "vibrations by B3LYP-D4 in C-PCM water, in PySCF, 2 runs (18 to 19 atoms): 315 to 356 s each on 16 vCPUs (AMD EPYC).", "relaxation of the lowest candidates by B3LYP-D4 in C-PCM water, in PySCF, 3 runs (3 to 13 atoms): 17 to 99 s each on 4 vCPUs (AMD EPYC, Intel Xeon).", "vibrations by B3LYP-D4 in C-PCM water, in PySCF, 3 runs (3 to 13 atoms): 7 to 175 s each on 4 vCPUs (AMD EPYC).", "search by a learned potential (OrbMol-v2) plus a model of solvation, 2 runs (3 to 4 atoms): 10 to 14 s each on 4 vCPUs (AMD EPYC).", "def2-TZVPD single points in PySCF, in four functionals in SMD water, and in ωB97M-V also in C-PCM and a vacuum, 5 runs (3 to 19 atoms): 14 to 318 s each on 4 vCPUs (AMD EPYC)."]}